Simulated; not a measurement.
{"formula": "Ti6MnSe2", "space_group": "P-62m", "property": "Bader charges", "method": {"name": "r²SCAN, with Bader's analysis of the density", "program": "our DFT code", "known_error": "In our tests on over 100 crystals, our DFT code's and VASP's mean charges of an element differed by 0.01 e in the median, and by about 0.3 e at most, in perchlorates, where our DFT code's match a calculation with all the electrons."}, "notes": ["Sites are numbered by element in the order of the structure's list, and are given only where an element's atoms differ by 0.05 e or more.", "A Bader charge is not an oxidation state: in a salt it's usually smaller, and in an alloy it also counts how the atoms share the space.", "Our own script averages the atoms' charges, and gives any maximum of the density on a bond between two like atoms of a non-metal or metalloid to those atoms.", "Electrons between the atoms, as in an electride, count as an atom's unless the density has a maximum there.", "The remaining notes are on the crystal's structure and ground state.", "r²SCAN can give a metal moments that are too large, or that the real one lacks, and can choose the wrong order."], "structure": {"cell": {"a": 6.926, "c": 3.401}, "sites": [["Ti", "3f", 0.4147, 0, 0], ["Ti", "3g", 0.7521, 0, 0.5], ["Mn", "1a", 0, 0, 0], ["Se", "2d", "1/3", "2/3", 0.5]], "relaxed_in": "r²SCAN", "starting_structure": "a calculated one from the Open Quantum Materials Database"}, "values": {"mean_charges_e": {"Ti": 0.92, "Mn": -2.12, "Se": -1.7}, "charges_of_unlike_sites_e": {"Ti1": 0.96, "Ti2": 0.89}, "mean_basin_volumes_Å3": {"Ti": 12.4, "Mn": 21.3, "Se": 22.8}}, "ground_state": {"method": "r²SCAN", "program": "our DFT code", "energy_above_hull_meV_per_atom": 33, "magnetic_order": "ferromagnetic"}, "run_times": {"this_property": ["Our DFT code, r²SCAN single point with Bader charges (9 atoms, 960 k-points, spin-polarised): 3.3 min on 4 vCPUs (AMD EPYC)."]}}